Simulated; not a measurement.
{"formula": "LaMnRuC2", "space_group": "I-4m2", "property": "Mössbauer parameters", "of": {"nucleus": "99Ru"}, "method": {"name": "r²SCAN", "program": "dft", "known_error": "In our tests its isomer shifts missed 11 measured ones by 0.06 mm/s on average, of a range of 1.9."}, "notes": ["The parameters are for atoms at rest. Velocities are for the γ ray of 89.4 keV. The coupling is eQVzz, for the excited level's tabulated quadrupole moment Q of +231 mb (Stone, IAEA, INDC(NDS)-0833, 2021).", "The hyperfine field rests on the calculated magnetic order, leaves out its orbital and dipolar parts, which can be as large, and isn't given as a value. In our tests on two oxides, with parallel spins, it was 0.9 and 2.9 times the measured one.", "The isomer shift is against Ru metal, from the density at the nucleus by a straight line that is fitted to the measured shifts of 11 sites. Four of those are complex ions, which we calculated in salts of our own choice. We haven't compared this nucleus's calculated couplings with measured ones.", "The gradients are those of the magnetic state, whose order, uneven filling of the orbitals or slight distortion can give a site a gradient or an asymmetry that the structure's symmetry forbids.", "The remaining notes are on the crystal's structure and ground state.", "r²SCAN can give a metal moments that are too large, or that the real one lacks, and can choose the wrong order."], "structure": {"cell": {"a": 3.57, "c": 10.946}, "sites": [["La", "2a", 0, 0, 0], ["Mn", "2c", 0, 0.5, 0.25], ["Ru", "2d", 0, 0.5, 0.75], ["C", "4e", 0, 0, 0.3455]], "relaxed_in": "r²SCAN", "starting_structure": "a guess, made by putting other elements into a known structure and scaling its cell"}, "values": {"sites": {"Ru": {"isomer_shift_mm_per_s": -0.08, "quadrupole_coupling_mm_per_s": 0.45, "Vzz_1e21_V_per_m2": 5.79, "asymmetry": 0, "Vzz_axis": "along c", "contact_hyperfine_field_T": null}}}, "ground_state": {"method": "r²SCAN", "program": "dft", "energy_above_hull_meV_per_atom": 150, "magnetic_order": "ferromagnetic"}, "notes_on_the_results": {"notes": ["At Ru the calculation gives a contact hyperfine field of −7.8 T, counted as positive along the crystal's net spin moment.", "By Löwdin's projections, Ru's d orbitals hold 7.10 electrons, and dxy + dx²−y² − (dxz + dyz)/2 − dz² is −0.22, with z along the axis of Vzz. These counts move charge from anions to cations, so they compare only between sites with like neighbours, and to about 0.03 electron. A positive imbalance makes Vzz more positive, but uneven p orbitals, which aren't counted, often outweigh it."]}, "run_times": {"this_property": ["r²SCAN single point with electric field gradients (5 atoms, 6,561 k-points, spin-polarised): 48 s on 16 vCPUs (AMD EPYC).", "r²SCAN single point with electric field gradients (5 atoms, 2,700 k-points, spin-polarised): 74 s on 4 vCPUs (AMD EPYC).", "r²SCAN single point (5 atoms, 1,200 k-points, spin-polarised): 42 s on 4 vCPUs (AMD EPYC).", "Together these used 21 vCPU-minutes."]}}